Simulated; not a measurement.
{"formula": "CdCr2Se4", "space_group": "Fd-3m", "property": "a calculation that gave no result", "of": "relaxed structure and ground state", "method": {"name": "r²SCAN-L", "program": "VASP 6.6.1", "in_general": "The crystal is relaxed with density functional theory in VASP, a plane-wave PAW code, using r²SCAN-L, a meta-GGA functional that takes the density's Laplacian in place of the orbitals' kinetic energy, with spin. DFT starts from a learned potential's guess (PET-MAD or PET-OMat) where that lies near the starting structure, and from the starting structure too where the guess goes far. A few collinear magnetic orders are tried wherever a moment survives, and the relaxation keeps the starting symmetry unless such an order lowers it. All this is at 0 K, for perfectly ordered crystals, without zero-point energy, spin–orbit coupling, a Hubbard U or long-range dispersion forces. VASP gives the energies, forces and stresses, and our own optimiser moves the atoms and the cell, with the stress corrected for the finite cutoff. With moments it converges badly in VASP at these settings. In our tests on 16 small magnets a tenth of its runs failed, and only four crystals had a result after four or more hours on 16 CPUs. Four elements that it doesn't take here converged in it to energies that seem too low by over 0.1 eV per atom, and a compound could do the same."}, "notes": ["Its times may leave out other runs that it had begun."], "structure": {"relaxed_in": null, "starting_structure": "a measured one from the Crystallography Open Database", "before_relaxation": {"space_group": "Fd-3m", "origin_choice": 2, "cell": {"a": 10.74}, "sites": [["Cd", "8a", 0.125, 0.125, 0.125], ["Cr", "16d", 0.5, 0.5, 0.5], ["Se", "32e", 0.2644, 0.2644, 0.2644]]}}, "notes_on_the_results": {"notes": ["The electrons settled in another state when the bands were calculated."]}, "run_times": {"this_calculation": ["VASP, r²SCAN-L single point, 6 runs (14 atoms): from 2.6 min (3×3×3 k-mesh, light settings) to 77 min (32 k-points, spin-polarised, light settings) on 4 vCPUs, summing to 2.4 h.", "VASP, r²SCAN-L single point, 4 runs (28 atoms, spin-polarised): from 6.7 min (16 k-points, light settings) to 88 min (32 k-points) on 16 vCPUs (AMD EPYC), summing to 2.1 h.", "The learned potential PET-OMat, finite-difference Hessian to precondition DFT's relaxation, 2 runs: 10 s (28 atoms) and 12 s (14 atoms) on 4 vCPUs.", "VASP, r²SCAN-L relaxation (14 atoms, 3×3×3 k-mesh, spin-polarised, 3 steps): 47 min on 16 vCPUs (AMD EPYC).", "VASP, r²SCAN-L relaxation (28 atoms, 32 k-points, spin-polarised, 3 steps): 94 min on 32 vCPUs (AMD EPYC).", "VASP, r²SCAN-L single point with band energies, 3 runs (14 atoms, 4×4×4 k-mesh, bands at 40 k-points, spin-polarised): 8.3 to 15 min each on 16 vCPUs (Intel Xeon), summing to 34 min.", "Together these used 116 vCPU-hours."]}}